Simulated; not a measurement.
{"formula": "NaTl2InI4", "space_group": "P2/m", "property": "spin–orbit splittings at the band edges", "method": {"name": "r²SCAN with spin–orbit coupling", "program": "dft", "known_error": "In our tests on 11 semiconductors with no atom heavier than tellurium, r²SCAN's split-off energies were typically 5% under the measured ones (in Carrier and Wei, arXiv:cond-mat/0403409), while its gaps are usually too narrow, and its spin splittings have had only one test against measurement (Sakano et al., arXiv:1205.3005)."}, "notes": ["The bands, and so the gap, were made self-consistent with spin–orbit coupling, with no atom moved.", "The crystal has an inversion, which with time reversal keeps every level twofold, so no band's spins are split.", "Coordinates of k are in the reciprocal axes of the conventional cell.", "The remaining notes are on the crystal's structure and ground state.", "Without spin–orbit coupling, the gap in r²SCAN+rVV10 of a halide of Tl or Pb is typically about 10% too narrow.", "With spin–orbit coupling a gap in r²SCAN+rVV10 is usually too narrow, so it needn't be nearer the real one than the gap without."], "structure": {"cell": {"a": 8.367, "b": 4.775, "c": 8.374, "beta": 108.99}, "sites": [["Na", "1a", 0, 0, 0], ["Tl", "1f", 0, 0.5, 0.5], ["Tl", "1g", 0.5, 0, 0.5], ["In", "1e", 0.5, 0.5, 0], ["I", "2m", 0.2425, 0, 0.7619], ["I", "2n", 0.2333, 0.5, 0.2312]], "relaxed_in": "r²SCAN+rVV10", "starting_structure": "a calculated one from the Alexandria database"}, "values": {"r²SCAN_gap_without_the_coupling_eV": 1.68, "r²SCAN_gap_with_the_coupling_eV": 1.45, "valence_top_at": "Γ", "conduction_bottom_at": "zone-boundary point k = (0.5, 0.5, −0.5)", "valence_spin_splitting_meV": 0, "valence_spin_splitting_coefficient_α_eV_Å": 0, "conduction_spin_splitting_meV": 0, "conduction_spin_splitting_coefficient_α_eV_Å": 0}, "ground_state": {"method": "r²SCAN+rVV10", "program": "dft", "energy_above_hull_meV_per_atom": 36, "magnetic_order": "none"}, "notes_on_the_results": {"notes": ["Without the coupling, neither edge is a threefold level that lies clear of the other bands, so no split-off energy is given."]}, "run_times": {"this_property": ["r²SCAN single point, 2 runs (8 atoms): 6 s (32 k-points) and 10 s (120 k-points) on 4 vCPUs (AMD EPYC).", "r²SCAN single point with band energies (8 atoms, 32 k-points, bands at 88 k-points): 9 s on 16 vCPUs (AMD EPYC).", "r²SCAN single point with band energies (8 atoms, 32 k-points, bands at 33 k-points): 16 s on 4 vCPUs (AMD EPYC).", "r²SCAN+SOC single point with band energies (8 atoms, 32 k-points, with a search for the band edges over many further k-points): 12 s on 16 vCPUs (AMD EPYC).", "Together these used 7.7 vCPU-minutes."]}}